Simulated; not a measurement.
{"series": "Ions by the loss of FCO from perfluorinated carbonyl compounds, in the gas", "what_changes": "the groups on the carbonyl", "about": "These values are gathered from the members' own records, and the series may have further members that aren't given here. A pair of members is compared in the methods that have both. The methods disagree on it if two put it in opposite orders, each by more than any stated margin, and it's otherwise too close to tell if one is within that margin. Signs are counted likewise. A percentage is null where the mean size is within the margin. Agreement between methods doesn't show that they're right.", "quantities": [{"quantity": "the threshold at 0 K of dissociative ionisation, in eV", "methods_and_checks": ["A threshold is the least energy that an electron has to bring for the parts at rest, with no barrier or resonance calculated, and a negative one means that the step gives out energy. Single points in PySCF, in a triple-zeta basis with diffuse functions (quadruple zeta for CCSD(T)), on ωB97X-D3(BJ) structures, with a shared spin–orbit shift and, unless the value is vertical, zero-point energy. A member may never have been made. Each ion has the lowest form that any start reached. Other isomers weren't searched for, and may lie lower. The check that follows covers only the members that are marked as within it. On 16 measured thresholds of dissociative ionisation (of halomethanes, three hydrides and three carbonyls), ωB97M-V is off by a mean of 0.25 eV (2.1%), which passes the limit of 3% that was set beforehand, as do its trends."], "members": [{"member": "e⁻ + (COF)2 → FCO⁺ + FCO + 2 e⁻", "note": "It's within the check.", "ωB97M-V": 13.01, "PBE0-D3(BJ)": 13.04, "r²SCAN-D4": 12.95, "B2GP-PLYP-D3(BJ)": 12.88, "CCSD(T)": 12.95}, {"member": "e⁻ + CF3COF → CF3⁺ + FCO + 2 e⁻", "note": "It's within the check.", "ωB97M-V": 12.82, "PBE0-D3(BJ)": 12.77, "r²SCAN-D4": 12.68, "B2GP-PLYP-D3(BJ)": 12.78, "CCSD(T)": 12.89}, {"member": "e⁻ + C2F5COF → C2F5⁺ + FCO + 2 e⁻", "note": "It's within the check.", "ωB97M-V": 12.88, "PBE0-D3(BJ)": 12.83, "r²SCAN-D4": 12.72, "B2GP-PLYP-D3(BJ)": 12.87}], "agreement": {"margin": 0.05, "all methods": {"on_each_member's_sign": {"agree": 3, "disagree": 0}, "on_each_pair's_order": {"agree": 1, "disagree": 0, "too_close_to_tell": 2}}, "PBE0-D3(BJ) against ωB97M-V": {"on_each_member's_sign": {"agree": 3, "disagree": 0}, "on_each_pair's_order": {"agree": 3, "disagree": 0}, "mean_difference": -0.0233, "mean_absolute_difference_as_percent_of_the_mean_size": 0.3, "mean_absolute_difference_in_changes_between_members_as_percent_of_their_mean_size": 42.1}, "r²SCAN-D4 against ωB97M-V": {"on_each_member's_sign": {"agree": 3, "disagree": 0}, "on_each_pair's_order": {"agree": 2, "disagree": 0, "too_close_to_tell": 1}, "mean_difference": -0.12, "mean_absolute_difference_as_percent_of_the_mean_size": 0.9, "mean_absolute_difference_in_changes_between_members_as_percent_of_their_mean_size": 52.6}, "B2GP-PLYP-D3(BJ) against ωB97M-V": {"on_each_member's_sign": {"agree": 3, "disagree": 0}, "on_each_pair's_order": {"agree": 2, "disagree": 0, "too_close_to_tell": 1}, "mean_difference": -0.06, "mean_absolute_difference_as_percent_of_the_mean_size": 0.5, "mean_absolute_difference_in_changes_between_members_as_percent_of_their_mean_size": 63.2}, "CCSD(T) against ωB97M-V": {"on_each_member's_sign": {"agree": 2, "disagree": 0}, "on_each_pair's_order": {"agree": 1, "disagree": 0}, "mean_difference": 0.005, "mean_absolute_difference_as_percent_of_the_mean_size": 0.5, "mean_absolute_difference_in_changes_between_members_as_percent_of_their_mean_size": 68.4}}}, {"quantity": "the threshold at 0 K of dissociative attachment, with the electron on what remains, in eV", "methods_and_checks": ["A threshold is the least energy that an electron has to bring for the parts at rest, with no barrier or resonance calculated, and a negative one means that the step gives out energy. Single points in PySCF, in a triple-zeta basis with diffuse functions (quadruple zeta for CCSD(T)), on ωB97X-D3(BJ) structures, with a shared spin–orbit shift and, unless the value is vertical, zero-point energy. A member may never have been made. Each ion has the lowest form that any start reached. Other isomers weren't searched for, and may lie lower. Thresholds of attachment aren't checked against measurements."], "members": [{"member": "e⁻ + (COF)2 → FCO⁻ (much stretched) + FCO", "note": "FCO⁻ has 1 stretched or broken C–F bond (1.88 Å). Without the long bond, its pieces are CO (Hirshfeld charge -0.44) and F (Hirshfeld charge -0.56).", "ωB97M-V": 1.31, "PBE0-D3(BJ)": 1.53, "r²SCAN-D4": 1.35, "B2GP-PLYP-D3(BJ)": 1.24, "CCSD(T)": 1.27}, {"member": "e⁻ + CF3COF → CF3⁻ + FCO", "ωB97M-V": 2.07, "PBE0-D3(BJ)": 2.19, "r²SCAN-D4": 2.05, "B2GP-PLYP-D3(BJ)": 2.05, "CCSD(T)": 2.09}, {"member": "e⁻ + C2F5COF → C2F5⁻ + FCO", "ωB97M-V": 1.8, "PBE0-D3(BJ)": 1.91, "r²SCAN-D4": 1.79, "B2GP-PLYP-D3(BJ)": 1.78}], "agreement": {"margin": 0.05, "all methods": {"on_each_member's_sign": {"agree": 3, "disagree": 0}, "on_each_pair's_order": {"agree": 3, "disagree": 0}}, "PBE0-D3(BJ) against ωB97M-V": {"on_each_member's_sign": {"agree": 3, "disagree": 0}, "on_each_pair's_order": {"agree": 3, "disagree": 0}, "mean_difference": 0.15, "mean_absolute_difference_as_percent_of_the_mean_size": 8.7, "mean_absolute_difference_in_changes_between_members_as_percent_of_their_mean_size": 14.5}, "r²SCAN-D4 against ωB97M-V": {"on_each_member's_sign": {"agree": 3, "disagree": 0}, "on_each_pair's_order": {"agree": 3, "disagree": 0}, "mean_difference": 0.00333, "mean_absolute_difference_as_percent_of_the_mean_size": 1.4, "mean_absolute_difference_in_changes_between_members_as_percent_of_their_mean_size": 7.9}, "B2GP-PLYP-D3(BJ) against ωB97M-V": {"on_each_member's_sign": {"agree": 3, "disagree": 0}, "on_each_pair's_order": {"agree": 3, "disagree": 0}, "mean_difference": -0.0367, "mean_absolute_difference_as_percent_of_the_mean_size": 2.1, "mean_absolute_difference_in_changes_between_members_as_percent_of_their_mean_size": 6.6}, "CCSD(T) against ωB97M-V": {"on_each_member's_sign": {"agree": 2, "disagree": 0}, "on_each_pair's_order": {"agree": 1, "disagree": 0}, "mean_difference": -0.01, "mean_absolute_difference_as_percent_of_the_mean_size": 1.8, "mean_absolute_difference_in_changes_between_members_as_percent_of_their_mean_size": 7.9}}}, {"quantity": "the threshold at 0 K of dissociative attachment, with the electron on what is lost, in eV", "methods_and_checks": ["A threshold is the least energy that an electron has to bring for the parts at rest, with no barrier or resonance calculated, and a negative one means that the step gives out energy. Single points in PySCF, in a triple-zeta basis with diffuse functions (quadruple zeta for CCSD(T)), on ωB97X-D3(BJ) structures, with a shared spin–orbit shift and, unless the value is vertical, zero-point energy. A member may never have been made. Each ion has the lowest form that any start reached. Other isomers weren't searched for, and may lie lower. Thresholds of attachment aren't checked against measurements."], "members": [{"member": "e⁻ + CF3COF → CF3 + FCO⁻ (much stretched)", "note": "FCO⁻ has 1 stretched or broken C–F bond (1.88 Å). Without the long bond, its pieces are CO (Hirshfeld charge -0.44) and F (Hirshfeld charge -0.56).", "ωB97M-V": 1.52, "PBE0-D3(BJ)": 1.63, "r²SCAN-D4": 1.46, "B2GP-PLYP-D3(BJ)": 1.41, "CCSD(T)": 1.49}, {"member": "e⁻ + C2F5COF → C2F5 + FCO⁻ (much stretched)", "note": "FCO⁻ has 1 stretched or broken C–F bond (1.88 Å). Without the long bond, its pieces are CO (Hirshfeld charge -0.44) and F (Hirshfeld charge -0.56).", "ωB97M-V": 1.35, "PBE0-D3(BJ)": 1.47, "r²SCAN-D4": 1.32, "B2GP-PLYP-D3(BJ)": 1.28}], "agreement": {"margin": 0.05, "all methods": {"on_each_member's_sign": {"agree": 2, "disagree": 0}, "on_each_pair's_order": {"agree": 1, "disagree": 0}}, "PBE0-D3(BJ) against ωB97M-V": {"on_each_member's_sign": {"agree": 2, "disagree": 0}, "on_each_pair's_order": {"agree": 1, "disagree": 0}, "mean_difference": 0.115, "mean_absolute_difference_as_percent_of_the_mean_size": 8.0, "mean_absolute_difference_in_changes_between_members_as_percent_of_their_mean_size": 5.9}, "r²SCAN-D4 against ωB97M-V": {"on_each_member's_sign": {"agree": 2, "disagree": 0}, "on_each_pair's_order": {"agree": 1, "disagree": 0}, "mean_difference": -0.045, "mean_absolute_difference_as_percent_of_the_mean_size": 3.1, "mean_absolute_difference_in_changes_between_members_as_percent_of_their_mean_size": 17.6}, "B2GP-PLYP-D3(BJ) against ωB97M-V": {"on_each_member's_sign": {"agree": 2, "disagree": 0}, "on_each_pair's_order": {"agree": 1, "disagree": 0}, "mean_difference": -0.09, "mean_absolute_difference_as_percent_of_the_mean_size": 6.3, "mean_absolute_difference_in_changes_between_members_as_percent_of_their_mean_size": 23.5}}}]}